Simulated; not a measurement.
{"series": "On fluorinated α-Al₂O₃(0001), with 15.3 F per nm², M(CH₃)₃ hands one CH₃ to one Al atom, and leaves with one of the surface's halogen atoms", "what_changes": "the central atom M", "about": "These values are gathered from the members' own records, and the series may have further members that aren't given here. A pair of members is compared in the methods that have both. The methods disagree on it if two put it in opposite orders, each by more than any stated margin, and it's otherwise too close to tell if one is within that margin. Signs are counted likewise. A percentage is null where the mean size is within the margin. Agreement between methods doesn't show that they're right.", "quantities": [{"quantity": "the barrier from the lowest earlier minimum on the surface to the saddle, in eV", "methods_and_checks": ["A model of a step in thermal atomic layer etching. Materials and reagents are varied systematically, so this pair needn't be a known or workable etch. A star marks what is bound to the surface. Each gas is the one written molecule, though some would condense or form dimers, as those of Al and Ga do strongly. Plane-wave PAW DFT on slabs in the DFT code, with no zero-point terms. A learned potential proposed the structures, r²SCAN+rVV10 converged them, and any other method is a single point on those. This sort missed our check against the temperatures at which chlorosilanes begin to exchange Cl for F on fluoride powders, which tests only an order. Over 14 cases, the path's highest point over the free reagent in r²SCAN+rVV10 put 16 of 22 like pairs (73%) in the measured order, where the mark was 75% and chance gives 50%. No other reagent or sort of surface was tested. Si(CH₃)₄, which doesn't react, lay above SiCl₄ on 5 of the 5 fluorides that have both values, where the mark was 5 of 6. No single step's measured barrier was found. RPBE has no dispersion term, so can put a state that dispersion binds, as it does a large adsorbed molecule, far too high. The methods' agreement is therefore also counted without it. A search with twice the effort and another seed led DFT to a highest saddle or a product over 0.1 eV lower in 8 of 28 repeated cases (by up to 1.19 eV), and to another sort of outcome in 3. On bare oxides alone, it found a lower one in 4 of 7. "], "members": [{"member": "Al", "note": "F* + Al(CH₃)₃ → CH₃* + AlF(CH₃)₂. Al goes to a bridging F of the same Al atom. The path also pulls the metal atom from its site. In r²SCAN+rVV10 this path's own products lie 1.2 eV above the saddle. Its path ends far above the lowest product."}, {"member": "B", "note": "F* + B(CH₃)₃ → CH₃* + BF(CH₃)₂. B goes to a bridging F of the same Al atom. The path also pulls the metal atom from its site. In r²SCAN+rVV10 this path's own products lie 0.1 eV above the saddle. Its path ends far above the lowest product."}, {"member": "Ga", "note": "F* + Ga(CH₃)₃ → CH₃* + GaF(CH₃)₂. Ga goes to a bridging F of the same Al atom. In r²SCAN+rVV10 this path's own products lie 0.4 eV above the saddle. Other bonds have also changed by the path's end. Its own record lists a doubt.", "r²SCAN+rVV10": 1.64, "HSE06-D3(BJ)": 1.76, "rev-vdW-DF2": 1.6, "RPBE": 1.91, "ωB97M-V": 1.62}, {"member": "In", "note": "F* + In(CH₃)₃ → CH₃* + InF(CH₃)₂. In goes to a bridging F of the same Al atom. In r²SCAN+rVV10 this path's own products lie 0.7 eV above the saddle. Its own record lists a doubt.", "r²SCAN+rVV10": 1.34, "HSE06-D3(BJ)": 1.47, "rev-vdW-DF2": 1.37, "RPBE": 1.78, "ωB97M-V": 1.35}], "agreement": {"margin": 0.03, "all methods but RPBE": {"on_each_member's_sign": {"agree": 2, "disagree": 0}, "on_each_pair's_order": {"agree": 1, "disagree": 0}}, "all methods": {"on_each_member's_sign": {"agree": 2, "disagree": 0}, "on_each_pair's_order": {"agree": 1, "disagree": 0}}, "HSE06-D3(BJ) against r²SCAN+rVV10": {"on_each_member's_sign": {"agree": 2, "disagree": 0}, "on_each_pair's_order": {"agree": 1, "disagree": 0}, "mean_difference": 0.125, "mean_absolute_difference_as_percent_of_the_mean_size": 8.4, "mean_absolute_difference_in_changes_between_members_as_percent_of_their_mean_size": 3.3}, "rev-vdW-DF2 against r²SCAN+rVV10": {"on_each_member's_sign": {"agree": 2, "disagree": 0}, "on_each_pair's_order": {"agree": 1, "disagree": 0}, "mean_difference": -0.005, "mean_absolute_difference_as_percent_of_the_mean_size": 2.3, "mean_absolute_difference_in_changes_between_members_as_percent_of_their_mean_size": 23.3}, "ωB97M-V against r²SCAN+rVV10": {"on_each_member's_sign": {"agree": 2, "disagree": 0}, "on_each_pair's_order": {"agree": 1, "disagree": 0}, "mean_difference": -0.005, "mean_absolute_difference_as_percent_of_the_mean_size": 1.0, "mean_absolute_difference_in_changes_between_members_as_percent_of_their_mean_size": 10.0}, "RPBE against r²SCAN+rVV10": {"on_each_member's_sign": {"agree": 2, "disagree": 0}, "on_each_pair's_order": {"agree": 1, "disagree": 0}, "mean_difference": 0.355, "mean_absolute_difference_as_percent_of_the_mean_size": 23.8, "mean_absolute_difference_in_changes_between_members_as_percent_of_their_mean_size": 56.7}}}, {"quantity": "the largest rise on the whole way from the reactants to the products, any desorption included, in eV", "methods_and_checks": ["A model of a step in thermal atomic layer etching. Materials and reagents are varied systematically, so this pair needn't be a known or workable etch. A star marks what is bound to the surface. Each gas is the one written molecule, though some would condense or form dimers, as those of Al and Ga do strongly. Plane-wave PAW DFT on slabs in the DFT code, with no zero-point terms. A learned potential proposed the structures, r²SCAN+rVV10 converged them, and any other method is a single point on those. This sort missed our check against the temperatures at which chlorosilanes begin to exchange Cl for F on fluoride powders, which tests only an order. Over 14 cases, the path's highest point over the free reagent in r²SCAN+rVV10 put 16 of 22 like pairs (73%) in the measured order, where the mark was 75% and chance gives 50%. No other reagent or sort of surface was tested. Si(CH₃)₄, which doesn't react, lay above SiCl₄ on 5 of the 5 fluorides that have both values, where the mark was 5 of 6. No single step's measured barrier was found. RPBE has no dispersion term, so can put a state that dispersion binds, as it does a large adsorbed molecule, far too high. The methods' agreement is therefore also counted without it. A search with twice the effort and another seed led DFT to a highest saddle or a product over 0.1 eV lower in 8 of 28 repeated cases (by up to 1.19 eV), and to another sort of outcome in 3. On bare oxides alone, it found a lower one in 4 of 7. "], "members": [{"member": "Al", "note": "F* + Al(CH₃)₃ → CH₃* + AlF(CH₃)₂. Al goes to a bridging F of the same Al atom. The path also pulls the metal atom from its site. In r²SCAN+rVV10 this path's own products lie 1.2 eV above the saddle. Its path ends far above the lowest product."}, {"member": "B", "note": "F* + B(CH₃)₃ → CH₃* + BF(CH₃)₂. B goes to a bridging F of the same Al atom. The path also pulls the metal atom from its site. In r²SCAN+rVV10 this path's own products lie 0.1 eV above the saddle. Its path ends far above the lowest product."}, {"member": "Ga", "note": "F* + Ga(CH₃)₃ → CH₃* + GaF(CH₃)₂. Ga goes to a bridging F of the same Al atom. In r²SCAN+rVV10 this path's own products lie 0.4 eV above the saddle. Other bonds have also changed by the path's end. Its own record lists a doubt.", "r²SCAN+rVV10": 2.01, "HSE06-D3(BJ)": 2.0, "rev-vdW-DF2": 1.83, "RPBE": 2.16, "ωB97M-V": 2.0}, {"member": "In", "note": "F* + In(CH₃)₃ → CH₃* + InF(CH₃)₂. In goes to a bridging F of the same Al atom. In r²SCAN+rVV10 this path's own products lie 0.7 eV above the saddle. Its own record lists a doubt.", "r²SCAN+rVV10": 2.09, "HSE06-D3(BJ)": 2.13, "rev-vdW-DF2": 1.89, "RPBE": 2.04, "ωB97M-V": 2.12}], "agreement": {"margin": 0.03, "all methods but RPBE": {"on_each_member's_sign": {"agree": 2, "disagree": 0}, "on_each_pair's_order": {"agree": 1, "disagree": 0}}, "all methods": {"on_each_member's_sign": {"agree": 2, "disagree": 0}, "on_each_pair's_order": {"agree": 0, "disagree": 1}}, "HSE06-D3(BJ) against r²SCAN+rVV10": {"on_each_member's_sign": {"agree": 2, "disagree": 0}, "on_each_pair's_order": {"agree": 1, "disagree": 0}, "mean_difference": 0.015, "mean_absolute_difference_as_percent_of_the_mean_size": 1.2, "mean_absolute_difference_in_changes_between_members_as_percent_of_their_mean_size": 62.5}, "rev-vdW-DF2 against r²SCAN+rVV10": {"on_each_member's_sign": {"agree": 2, "disagree": 0}, "on_each_pair's_order": {"agree": 1, "disagree": 0}, "mean_difference": -0.19, "mean_absolute_difference_as_percent_of_the_mean_size": 9.3, "mean_absolute_difference_in_changes_between_members_as_percent_of_their_mean_size": 25.0}, "ωB97M-V against r²SCAN+rVV10": {"on_each_member's_sign": {"agree": 2, "disagree": 0}, "on_each_pair's_order": {"agree": 1, "disagree": 0}, "mean_difference": 0.01, "mean_absolute_difference_as_percent_of_the_mean_size": 1.0, "mean_absolute_difference_in_changes_between_members_as_percent_of_their_mean_size": 50.0}, "RPBE against r²SCAN+rVV10": {"on_each_member's_sign": {"agree": 2, "disagree": 0}, "on_each_pair's_order": {"agree": 0, "disagree": 1}, "mean_difference": 0.05, "mean_absolute_difference_as_percent_of_the_mean_size": 4.9, "mean_absolute_difference_in_changes_between_members_as_percent_of_their_mean_size": 250.0}}}, {"quantity": "the saddle's energy from the gas, in eV", "methods_and_checks": ["A model of a step in thermal atomic layer etching. Materials and reagents are varied systematically, so this pair needn't be a known or workable etch. A star marks what is bound to the surface. Each gas is the one written molecule, though some would condense or form dimers, as those of Al and Ga do strongly. Plane-wave PAW DFT on slabs in the DFT code, with no zero-point terms. A learned potential proposed the structures, r²SCAN+rVV10 converged them, and any other method is a single point on those. This sort missed our check against the temperatures at which chlorosilanes begin to exchange Cl for F on fluoride powders, which tests only an order. Over 14 cases, the path's highest point over the free reagent in r²SCAN+rVV10 put 16 of 22 like pairs (73%) in the measured order, where the mark was 75% and chance gives 50%. No other reagent or sort of surface was tested. Si(CH₃)₄, which doesn't react, lay above SiCl₄ on 5 of the 5 fluorides that have both values, where the mark was 5 of 6. No single step's measured barrier was found. RPBE has no dispersion term, so can put a state that dispersion binds, as it does a large adsorbed molecule, far too high. The methods' agreement is therefore also counted without it. A search with twice the effort and another seed led DFT to a highest saddle or a product over 0.1 eV lower in 8 of 28 repeated cases (by up to 1.19 eV), and to another sort of outcome in 3. On bare oxides alone, it found a lower one in 4 of 7. "], "members": [{"member": "Al", "note": "F* + Al(CH₃)₃ → CH₃* + AlF(CH₃)₂. Al goes to a bridging F of the same Al atom. The path also pulls the metal atom from its site. In r²SCAN+rVV10 this path's own products lie 1.2 eV above the saddle. Its path ends far above the lowest product."}, {"member": "B", "note": "F* + B(CH₃)₃ → CH₃* + BF(CH₃)₂. B goes to a bridging F of the same Al atom. The path also pulls the metal atom from its site. In r²SCAN+rVV10 this path's own products lie 0.1 eV above the saddle. Its path ends far above the lowest product."}, {"member": "Ga", "note": "F* + Ga(CH₃)₃ → CH₃* + GaF(CH₃)₂. Ga goes to a bridging F of the same Al atom. In r²SCAN+rVV10 this path's own products lie 0.4 eV above the saddle. Other bonds have also changed by the path's end. Its own record lists a doubt.", "r²SCAN+rVV10": 1.24, "HSE06-D3(BJ)": 1.27, "rev-vdW-DF2": 1.27, "RPBE": 2.16, "ωB97M-V": 1.2}, {"member": "In", "note": "F* + In(CH₃)₃ → CH₃* + InF(CH₃)₂. In goes to a bridging F of the same Al atom. In r²SCAN+rVV10 this path's own products lie 0.7 eV above the saddle. Its own record lists a doubt.", "r²SCAN+rVV10": 0.89, "HSE06-D3(BJ)": 0.92, "rev-vdW-DF2": 1.01, "RPBE": 2.04, "ωB97M-V": 0.89}], "agreement": {"margin": 0.03, "all methods but RPBE": {"on_each_member's_sign": {"agree": 2, "disagree": 0}, "on_each_pair's_order": {"agree": 1, "disagree": 0}}, "all methods": {"on_each_member's_sign": {"agree": 2, "disagree": 0}, "on_each_pair's_order": {"agree": 1, "disagree": 0}}, "HSE06-D3(BJ) against r²SCAN+rVV10": {"on_each_member's_sign": {"agree": 2, "disagree": 0}, "on_each_pair's_order": {"agree": 1, "disagree": 0}, "mean_difference": 0.03, "mean_absolute_difference_as_percent_of_the_mean_size": 2.8, "mean_absolute_difference_in_changes_between_members_as_percent_of_their_mean_size": 0.0}, "rev-vdW-DF2 against r²SCAN+rVV10": {"on_each_member's_sign": {"agree": 2, "disagree": 0}, "on_each_pair's_order": {"agree": 1, "disagree": 0}, "mean_difference": 0.075, "mean_absolute_difference_as_percent_of_the_mean_size": 7.0, "mean_absolute_difference_in_changes_between_members_as_percent_of_their_mean_size": 25.7}, "ωB97M-V against r²SCAN+rVV10": {"on_each_member's_sign": {"agree": 2, "disagree": 0}, "on_each_pair's_order": {"agree": 1, "disagree": 0}, "mean_difference": -0.02, "mean_absolute_difference_as_percent_of_the_mean_size": 1.9, "mean_absolute_difference_in_changes_between_members_as_percent_of_their_mean_size": 11.4}, "RPBE against r²SCAN+rVV10": {"on_each_member's_sign": {"agree": 2, "disagree": 0}, "on_each_pair's_order": {"agree": 1, "disagree": 0}, "mean_difference": 1.04, "mean_absolute_difference_as_percent_of_the_mean_size": 97.2, "mean_absolute_difference_in_changes_between_members_as_percent_of_their_mean_size": 65.7}}}, {"quantity": "the adsorption energy, in eV", "methods_and_checks": ["A model of a step in thermal atomic layer etching. Materials and reagents are varied systematically, so this pair needn't be a known or workable etch. A star marks what is bound to the surface. Each gas is the one written molecule, though some would condense or form dimers, as those of Al and Ga do strongly. Plane-wave PAW DFT on slabs in the DFT code, with no zero-point terms. A learned potential proposed the structures, r²SCAN+rVV10 converged them, and any other method is a single point on those. This sort missed our check against the temperatures at which chlorosilanes begin to exchange Cl for F on fluoride powders, which tests only an order. Over 14 cases, the path's highest point over the free reagent in r²SCAN+rVV10 put 16 of 22 like pairs (73%) in the measured order, where the mark was 75% and chance gives 50%. No other reagent or sort of surface was tested. Si(CH₃)₄, which doesn't react, lay above SiCl₄ on 5 of the 5 fluorides that have both values, where the mark was 5 of 6. No single step's measured barrier was found. RPBE has no dispersion term, so can put a state that dispersion binds, as it does a large adsorbed molecule, far too high. The methods' agreement is therefore also counted without it. A search with twice the effort and another seed led DFT to a highest saddle or a product over 0.1 eV lower in 8 of 28 repeated cases (by up to 1.19 eV), and to another sort of outcome in 3. On bare oxides alone, it found a lower one in 4 of 7. "], "members": [{"member": "Al", "note": "F* + Al(CH₃)₃ → CH₃* + AlF(CH₃)₂. Its own record lists a doubt.", "r²SCAN+rVV10": -0.4, "HSE06-D3(BJ)": -0.49, "rev-vdW-DF2": -0.34, "RPBE": 0.23, "ωB97M-V": -0.43}, {"member": "B", "note": "F* + B(CH₃)₃ → CH₃* + BF(CH₃)₂. Its own record lists a doubt.", "r²SCAN+rVV10": -0.31, "HSE06-D3(BJ)": -0.36, "rev-vdW-DF2": -0.27, "RPBE": 0.22, "ωB97M-V": -0.33}, {"member": "Ga", "note": "F* + Ga(CH₃)₃ → CH₃* + GaF(CH₃)₂. Its own record lists a doubt.", "r²SCAN+rVV10": -0.4, "HSE06-D3(BJ)": -0.49, "rev-vdW-DF2": -0.33, "RPBE": 0.24, "ωB97M-V": -0.42}, {"member": "In", "note": "F* + In(CH₃)₃ → CH₃* + InF(CH₃)₂. Its own record lists a doubt.", "r²SCAN+rVV10": -0.45, "HSE06-D3(BJ)": -0.55, "rev-vdW-DF2": -0.36, "RPBE": 0.26, "ωB97M-V": -0.46}], "agreement": {"margin": 0.03, "all methods but RPBE": {"on_each_member's_sign": {"agree": 4, "disagree": 0}, "on_each_pair's_order": {"agree": 3, "disagree": 0, "too_close_to_tell": 3}}, "all methods": {"on_each_member's_sign": {"agree": 0, "disagree": 4}, "on_each_pair's_order": {"agree": 0, "disagree": 1, "too_close_to_tell": 5}}, "HSE06-D3(BJ) against r²SCAN+rVV10": {"on_each_member's_sign": {"agree": 4, "disagree": 0}, "on_each_pair's_order": {"agree": 5, "disagree": 0, "too_close_to_tell": 1}, "mean_difference": -0.0825, "mean_absolute_difference_as_percent_of_the_mean_size": 21.2, "mean_absolute_difference_in_changes_between_members_as_percent_of_their_mean_size": 35.7}, "rev-vdW-DF2 against r²SCAN+rVV10": {"on_each_member's_sign": {"agree": 4, "disagree": 0}, "on_each_pair's_order": {"agree": 3, "disagree": 0, "too_close_to_tell": 3}, "mean_difference": 0.065, "mean_absolute_difference_as_percent_of_the_mean_size": 16.7, "mean_absolute_difference_in_changes_between_members_as_percent_of_their_mean_size": 38.1}, "ωB97M-V against r²SCAN+rVV10": {"on_each_member's_sign": {"agree": 4, "disagree": 0}, "on_each_pair's_order": {"agree": 4, "disagree": 0, "too_close_to_tell": 2}, "mean_difference": -0.02, "mean_absolute_difference_as_percent_of_the_mean_size": 5.1, "mean_absolute_difference_in_changes_between_members_as_percent_of_their_mean_size": 14.3}, "RPBE against r²SCAN+rVV10": {"on_each_member's_sign": {"agree": 0, "disagree": 4}, "on_each_pair's_order": {"agree": 0, "disagree": 1, "too_close_to_tell": 5}, "mean_difference": 0.627, "mean_absolute_difference_as_percent_of_the_mean_size": 160.9, "mean_absolute_difference_in_changes_between_members_as_percent_of_their_mean_size": 131.0}}}, {"quantity": "the reaction energy, in eV", "methods_and_checks": ["A model of a step in thermal atomic layer etching. Materials and reagents are varied systematically, so this pair needn't be a known or workable etch. A star marks what is bound to the surface. Each gas is the one written molecule, though some would condense or form dimers, as those of Al and Ga do strongly. Plane-wave PAW DFT on slabs in the DFT code, with no zero-point terms. A learned potential proposed the structures, r²SCAN+rVV10 converged them, and any other method is a single point on those. This sort missed our check against the temperatures at which chlorosilanes begin to exchange Cl for F on fluoride powders, which tests only an order. Over 14 cases, the path's highest point over the free reagent in r²SCAN+rVV10 put 16 of 22 like pairs (73%) in the measured order, where the mark was 75% and chance gives 50%. No other reagent or sort of surface was tested. Si(CH₃)₄, which doesn't react, lay above SiCl₄ on 5 of the 5 fluorides that have both values, where the mark was 5 of 6. No single step's measured barrier was found. RPBE has no dispersion term, so can put a state that dispersion binds, as it does a large adsorbed molecule, far too high. The methods' agreement is therefore also counted without it. A search with twice the effort and another seed led DFT to a highest saddle or a product over 0.1 eV lower in 8 of 28 repeated cases (by up to 1.19 eV), and to another sort of outcome in 3. On bare oxides alone, it found a lower one in 4 of 7. "], "members": [{"member": "Al", "note": "F* + Al(CH₃)₃ → CH₃* + AlF(CH₃)₂. The surface after is in the lowest form that was found with the ligand on that atom, and not the path's own. Its own record lists a doubt.", "r²SCAN+rVV10": 0.85, "rev-vdW-DF2": 0.76, "RPBE": 0.97, "HSE06-D3(BJ)": 0.75, "ωB97M-V": 0.79}, {"member": "B", "note": "F* + B(CH₃)₃ → CH₃* + BF(CH₃)₂. The surface after is in the lowest form that was found with the ligand on that atom, and not the path's own. Its own record lists a doubt.", "r²SCAN+rVV10": 1.37, "rev-vdW-DF2": 1.29, "RPBE": 1.46, "HSE06-D3(BJ)": 1.25, "ωB97M-V": 1.3}, {"member": "Ga", "note": "F* + Ga(CH₃)₃ → CH₃* + GaF(CH₃)₂. Its own record lists a doubt.", "r²SCAN+rVV10": 1.61, "HSE06-D3(BJ)": 1.51, "rev-vdW-DF2": 1.5, "RPBE": 1.68, "ωB97M-V": 1.58}, {"member": "In", "note": "F* + In(CH₃)₃ → CH₃* + InF(CH₃)₂. Its own record lists a doubt.", "r²SCAN+rVV10": 1.64, "HSE06-D3(BJ)": 1.58, "rev-vdW-DF2": 1.53, "RPBE": 1.7, "ωB97M-V": 1.65}], "agreement": {"margin": 0.03, "all methods but RPBE": {"on_each_member's_sign": {"agree": 4, "disagree": 0}, "on_each_pair's_order": {"agree": 5, "disagree": 0, "too_close_to_tell": 1}}, "all methods": {"on_each_member's_sign": {"agree": 4, "disagree": 0}, "on_each_pair's_order": {"agree": 5, "disagree": 0, "too_close_to_tell": 1}}, "rev-vdW-DF2 against r²SCAN+rVV10": {"on_each_member's_sign": {"agree": 4, "disagree": 0}, "on_each_pair's_order": {"agree": 5, "disagree": 0, "too_close_to_tell": 1}, "mean_difference": -0.0975, "mean_absolute_difference_as_percent_of_the_mean_size": 7.1, "mean_absolute_difference_in_changes_between_members_as_percent_of_their_mean_size": 4.2}, "HSE06-D3(BJ) against r²SCAN+rVV10": {"on_each_member's_sign": {"agree": 4, "disagree": 0}, "on_each_pair's_order": {"agree": 5, "disagree": 0, "too_close_to_tell": 1}, "mean_difference": -0.095, "mean_absolute_difference_as_percent_of_the_mean_size": 6.9, "mean_absolute_difference_in_changes_between_members_as_percent_of_their_mean_size": 6.9}, "ωB97M-V against r²SCAN+rVV10": {"on_each_member's_sign": {"agree": 4, "disagree": 0}, "on_each_pair's_order": {"agree": 5, "disagree": 0, "too_close_to_tell": 1}, "mean_difference": -0.0375, "mean_absolute_difference_as_percent_of_the_mean_size": 3.1, "mean_absolute_difference_in_changes_between_members_as_percent_of_their_mean_size": 10.3}, "RPBE against r²SCAN+rVV10": {"on_each_member's_sign": {"agree": 4, "disagree": 0}, "on_each_pair's_order": {"agree": 5, "disagree": 0, "too_close_to_tell": 1}, "mean_difference": 0.085, "mean_absolute_difference_as_percent_of_the_mean_size": 6.2, "mean_absolute_difference_in_changes_between_members_as_percent_of_their_mean_size": 7.7}}}]}